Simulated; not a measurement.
{"formula": "LiBa3RuIrO9", "space_group": "P6_3mc", "property": "Mössbauer parameters", "of": {"nucleus": "99Ru"}, "method": {"name": "r²SCAN", "program": "dft", "known_error": "In our tests its isomer shifts missed 11 measured ones by 0.06 mm/s on average, of a range of 1.9."}, "notes": ["The parameters are for atoms at rest. Velocities are for the γ ray of 89.4 keV. The coupling is eQVzz, for the excited level's tabulated quadrupole moment Q of +231 mb (Stone, IAEA, INDC(NDS)-0833, 2021).", "The hyperfine field rests on the calculated magnetic order, leaves out its orbital and dipolar parts, which can be as large, and isn't given as a value. In our tests on two oxides, with parallel spins, it was 0.9 and 2.9 times the measured one.", "The isomer shift is against Ru metal, from the density at the nucleus by a straight line that is fitted to the measured shifts of 11 sites. Four of those are complex ions, which we calculated in salts of our own choice. We haven't compared this nucleus's calculated couplings with measured ones.", "Spin–orbit coupling is left out, which can move the gradients at and beside Ir. In our tests it moved some heavy elements' by next to nothing, and Bi's in Bi₂Se₃ by over half.", "The gradients are those of the magnetic state, whose order, uneven filling of the orbitals or slight distortion can give a site a gradient or an asymmetry that the structure's symmetry forbids.", "The gradient at Ru depends on how its open d shell is filled, which spin–orbit coupling, left out here, can change. In our tests on four salts of Fe with nearly degenerate d orbitals, the splittings were mostly 1.6 to 3 times too large.", "The remaining notes are on the crystal's structure and ground state.", "The magnetic orders were compared without spin–orbit coupling, which is strong on Ru and Ir, and can change which is lowest.", "r²SCAN can choose the wrong magnetic order, or give one to a crystal that really has none."], "caution": "The crystal's structure or ground state is in some doubt; see the notes after the results.", "structure": {"cell": {"a": 5.793, "c": 14.239}, "sites": [["Li", "2a", 0, 0, 0], ["Ba", "2a", 0, 0, 0.2539], ["Ba", "2b", "1/3", "2/3", 0.0889], ["Ba", "2b", "1/3", "2/3", 0.4143], ["Ru", "2b", "1/3", "2/3", 0.8509], ["Ir", "2b", "1/3", "2/3", 0.6565], ["O", "6c", 0.1744, 0.8256, 0.5867], ["O", "6c", 0.1738, 0.8262, 0.9175], ["O", "6c", 0.4831, 0.5169, 0.7504]], "relaxed_in": "r²SCAN", "starting_structure": "a calculated one from the Materials Project"}, "values": {"sites": {"Ru": {"isomer_shift_mm_per_s": 0.08, "quadrupole_coupling_mm_per_s": -0.14, "Vzz_1e21_V_per_m2": -1.8, "asymmetry": 0, "Vzz_axis": "along c", "contact_hyperfine_field_T": null}}}, "ground_state": {"method": "r²SCAN", "program": "dft", "energy_above_hull_meV_per_atom": 0, "magnetic_order": "ferrimagnetic"}, "notes_on_the_results": {"notes": ["At Ru the calculation gives a contact hyperfine field of size 46.7 T.", "By Löwdin's projections, Ru's d orbitals hold 6.06 electrons, and dxy + dx²−y² − (dxz + dyz)/2 − dz² is −0.03, with z along the axis of Vzz. These counts move charge from anions to cations, so they compare only between sites with like neighbours, and to about 0.03 electron. A positive imbalance makes Vzz more positive, but uneven p orbitals, which aren't counted, often outweigh it.", "The remaining notes are on the crystal's structure and ground state.", "Without a U, the gap in r²SCAN of a compound with moments on an open d shell can be several times too narrow."]}, "run_times": {"this_property": ["r²SCAN single point with electric field gradients (30 atoms, 147 k-points, spin-polarised): 51 s on 16 vCPUs (Intel Xeon).", "r²SCAN single point (30 atoms, 147 k-points, spin-polarised): 75 s on 16 vCPUs (Intel Xeon).", "Together these used 34 vCPU-minutes."]}}